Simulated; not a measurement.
{"formula": "Sb2Se3", "space_group": "Pnma", "property": "the electronic and static permittivities, Born charges and optical vibrations at Γ", "method": {"name": "the dielectric response, starting from the crystal as relaxed in PBE+D3", "program": "our DFT code", "run_in": "PBE+D3", "as_run": ["Our DFT code calculated the response to a field and the vibrations at Γ by perturbation theory in PBE+D3, for the relaxed crystal."], "by_quantity": ["birefringence: PBE+D3, of the electrons alone, at long wavelengths; in size", "refractive index: PBE+D3, of the electrons alone, at long wavelengths"], "in_general": "Perturbation theory gives the electronic permittivity and, except in most magnets, the Born charges. Where it can't take the ground state's functional, another stands in. Harmonic vibrations give the ions' part. Against measurements, r²SCAN's electronic permittivity was typically 5% off (HSE06's 2%), at worst 31% high or 66% low, and the top frequency 3%. Across 120 crystals, r²SCAN's static permittivity was typically 4% off below 20, and 21% above. Our DFT code gives the electrons' response and force constants. A repeat uses VASP. Our own scripts take slopes where runs give only forces or Berry phases, impose symmetry and sum rules, find the modes, and apply Gonze and Lee's formulas.", "caveats": ["In our tests r²SCAN's ε∞ was 7% above measurement in GaAs, but 29% in Cu₂O, whose band edge has d states."]}, "notes": ["Our DFT code calculated the response to a field and the vibrations at Γ by perturbation theory in PBE+D3, for the relaxed crystal."], "caution": "Some of these results are doubtful; see the notes after them.", "structure": {"cell": {"a": 11.665, "b": 3.989, "c": 11.36}, "sites": [["Sb", "4c", 0.0196, 0.25, 0.1707], ["Sb", "4c", 0.3486, 0.25, 0.96], ["Se", "4c", 0.0559, 0.25, 0.6326], ["Se", "4c", 0.2162, 0.25, 0.3015], ["Se", "4c", 0.3712, 0.25, 0.5533]], "relaxed_in": "PBE+D3", "starting_structure": "a measured one from the Crystallography Open Database"}, "values": {"electronic_permittivity": 21.5, "static_permittivity": 85.9, "refractive_index": 4.637, "birefringence": 1.129, "lowest_optical_vibration_at_Γ_in_cm⁻¹": 20, "highest_vibration_at_Γ_without_the_longitudinal_shift_in_cm⁻¹": 214, "highest_vibration_at_Γ_with_the_longitudinal_shift_in_cm⁻¹": 215}, "notes_on_the_results": {"notes": ["Electronic permittivity ε∞, with the ions held: 15.20 along a, 24.03 along b and 25.28 along c, with a mean of 21.50. Well below the gap and above the vibrations, the mean gives a refractive index of 4.637, and the birefringence is 1.129. Light that passes straight through the layers has indices of 4.902 and 5.028, which differ by 0.126. In PBE+D3, whose gaps are usually too narrow, the least direct gap is only 0.84 eV, so the index and the figures that follow from it may be too large. In our tests r²SCAN's ε∞ was 7% above measurement in GaAs, but 29% in Cu₂O, whose band edge has d states.", "Born charges in e, as means over directions: Sb1 +5.57 (principal values +2.71, +5.79 and +8.21), Sb2 +4.93 (principal values +2.74, +4.81 and +7.25), Se1 −3.55 (principal values −5.00, −4.14 and −1.52), Se2 −3.13 (principal values −4.00, −3.78 and −1.63), Se3 −3.82 (principal values −4.90, −4.82 and −1.73).", "Static permittivity, with the ions free and the cell held: 20.2 along a, 93.5 along b and 144 along c, with a mean of 85.9. For a field straight across the layers it is 20.2. Of the 64.4 that the ions add to the mean, 23.6 comes from the vibration at 65 cm⁻¹ (kinetic energy 54% Se and 46% Sb), 17.8 from that at 90 cm⁻¹ (57% Se and 43% Sb) and 6.82 from that at 56 cm⁻¹ (55% Sb and 45% Se). The lowest vibration that adds 0.1 or more is at 29 cm⁻¹ (69% Sb and 31% Se), and adds 0.16. The polar vibrations' mean frequency, weighted by what each adds and taken over inverse squares, is 66 cm⁻¹.", "Optical vibrations at Γ, without the longitudinal shift, run from 20 to 214 cm⁻¹, and number 57. The lowest one's kinetic energy is 55% Sb and 45% Se, and the highest one's 59% Se and 41% Sb. With the field that a long polar wave brings, the highest frequency in any direction is 215 cm⁻¹."], "on_the_method": {"caveats": ["In PBE+D3, whose gaps are usually too narrow, the least direct gap is only 0.84 eV, so the index and the figures that follow from it may be too large."]}}, "run_times": {"this_calculation": ["Our DFT code, PBE+D3 DFPT Γ-point phonons, permittivity and Born charges with their ground state (20 atoms, 40 k-points, 1,280-point k-mesh for the field's response in a reduced basis): 17 min on 32 vCPUs (Intel Xeon)."]}}